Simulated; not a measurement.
{"material": "NiGa₅", "family": "alloyed compounds of solder joints and wire bonds", "design": {"compound": "NiGa5", "pad_additive": "none", "pad_percent": 30, "solder_additive": "none", "solder_percent": 20}, "formula": "NiGa5", "started_from": "a structure of the plain compound from a list of calculated crystals, which a learned potential may have relaxed", "space_group_of_that_start": "I4/mcm", "method": "r²SCAN, at 0 K, with the cell and atoms relaxed and without spin–orbit coupling", "check_against_measurements": {"summary": "For plain compounds the change of volume passed its check against diffraction, where differences between two missed by 1.6 percentage points (root mean square, 106 crystals), or 2.1 for those of Fe and Co (19). So did an additive's effect on it in alloys without Fe or Co, missing by 0.8 in 10 series. The heat was compared with calorimetry on 52 crystals, and on 11 additions, whose effects it missed by 3.7 kJ for each mole of atoms, against a bar of 2.5, and the energy above rivals is unchecked.", "properties": {"change of volume": {"bar": "missed, with an error in an additive's effect of 1.01 percentage points in alloys with Fe or Co, the only ones that missed, against a bar of 1 and 1.7 for predicting no change", "least_change_taken_as_resolved": "2.2 percentage points"}, "heat of reaction": {"bar": "missed, with an error in a change of 11 kJ for each mole of atoms, against a bar of 8 and 27 for predicting no change", "least_change_taken_as_resolved": "11.1 kJ/mol of atoms"}}}, "warnings": "The compound is in the lowest of the ordered structures that were tried, which isn't always the one that is known, and it may form only when hot or under pressure. Most measured compounds of Cu, Ni, Fe and Co give out more heat than is calculated, so a positive heat needn't mean that one doesn't form. The rivals are the elements and a list of binary compounds, calculated in the same way, with no solid solutions or ternary compounds. Phonons aren't tested.", "volume_change_on_forming_from_the_solid_elements_percent": -11.26, "heat_of_formation_kJ_per_mole_of_atoms": -14.75, "energy_above_its_rivals_kJ_per_mole_of_atoms": 2.42, "rivals_lowest_mixture_by_shares_of_the_atoms": {"Ga": 0.583, "Ni2Ga3": 0.417}, "largest_move_of_an_atom_on_relaxing_angstrom": 0.0, "largest_strain_of_the_cells_shape_percent": 0.2, "passes_the_test_of_stability": true, "test_of_stability": "On relaxing, no atom moves by over 0.6 Å and the cell's shape strains by at most 12%. The crystal also lies at most 5 kJ for each mole of atoms above its rivals, or, if the compound without additives already lies above its own rivals, at most 5 kJ more than that.", "volume_cubic_angstrom_per_atom": 15.747, "density_g_per_cm3": 7.159, "structure_before_relaxing": {"cell_angstrom": [[-3.1881, 3.1881, 4.8664], [3.1881, -3.1881, 4.8664], [3.1881, 3.1881, -4.8664]], "symbols": ["Ga", "Ga", "Ga", "Ga", "Ga", "Ga", "Ga", "Ga", "Ga", "Ga", "Ni", "Ni"], "fractional_positions": [[0.5, 0.5, 0.0], [0.0, -0.0, 0.0], [0.00742, 0.20643, 0.5], [0.70643, 0.50742, 0.5], [0.20643, 0.70643, 0.19901], [0.50742, 0.00742, 0.80099], [0.99258, 0.79357, 0.5], [0.29357, 0.49258, 0.5], [0.79357, 0.29357, 0.80099], [0.49258, 0.99258, 0.19901], [0.25, 0.25, 0.0], [0.75, 0.75, 0.0]]}, "structure_after_relaxing": {"cell_angstrom": [[-3.1365, 3.1365, 4.8019], [3.1365, -3.1365, 4.8019], [3.1365, 3.1365, -4.8019]], "symbols": ["Ga", "Ga", "Ga", "Ga", "Ga", "Ga", "Ga", "Ga", "Ga", "Ga", "Ni", "Ni"], "fractional_positions": [[0.5, 0.5, 0.0], [0.0, -0.0, 0.0], [0.00735, 0.20634, 0.5], [0.70634, 0.50735, 0.5], [0.20634, 0.70634, 0.19899], [0.50735, 0.00735, 0.80101], [0.99265, 0.79366, 0.5], [0.29366, 0.49265, 0.5], [0.79366, 0.29366, 0.80101], [0.49265, 0.99265, 0.19899], [0.25, 0.25, 0.0], [0.75, 0.75, 0.0]]}, "unused_percentage": "Where the design's additive is \"none\", nothing is added, and the percentage beside it has no effect.", "run_times": ["r²SCAN relaxation of the cell, 2 runs (12 atoms): 71 to 89 s each on 16 vCPUs (AMD EPYC).", "r²SCAN bands in the DFT code (12 atoms): 35 s on 16 vCPUs (AMD EPYC)."]}